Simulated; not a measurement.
{"formula": "K2CaMgAs2", "space_group": "P-4m2", "property": "refractive index and optical absorption", "method": {"name": "r²SCAN+rVV10 by independent particles, moved to HSE06's gap, without excitons, local fields, phonons or spin–orbit coupling", "program": "dft", "known_error": "In our tests on 54 crystals with direct gaps over 1.2 eV, it missed the refractive index measured below the gap by 3% on average, while Abbe numbers were about a quarter too high, and absorption near the edge was often only half the measured."}, "notes": ["The onsets share the error of HSE06's gap. In our tests on 150 semiconductors to which it gave 1 to 4 eV, HSE06 missed the measured gap by 0.3 eV on average, and was up to about 1 eV too narrow in ionic ones.", "The remaining notes are on the crystal's structure and ground state.", "The gap in r²SCAN+rVV10 is typically 20 to 30% too narrow, by our tests."], "caution": "Some of these results are doubtful; see the notes after them.", "structure": {"cell": {"a": 4.778, "c": 7.714}, "sites": [["K", "2g", 0, 0.5, 0.3661], ["Ca", "1a", 0, 0, 0], ["Mg", "1b", 0.5, 0.5, 0], ["As", "2g", 0, 0.5, 0.8021]], "relaxed_in": "r²SCAN+rVV10", "starting_structure": "a calculated one from the Open Quantum Materials Database"}, "values": {"refractive_index_at_long_wavelengths": 2.47, "electronic_permittivity": 6.08, "refractive_index_at_589_nm": 2.86, "refractive_index_at_589_nm_by_polarisation": {"across c": 2.91, "along c": 2.77}, "birefringence_at_long_wavelengths": 0.045, "birefringence_at_589_nm": 0.134, "abbe_number": null, "onset_of_direct_absorption_at_1_per_μm_eV": 2.08, "onset_above_band_gap_eV": 0.13, "onset_of_direct_absorption_at_10_per_μm_eV": 3.02, "direct_absorption_at_589_nm_per_μm": 1.3, "efficiency_of_an_ideal_solar_cell_0.5_μm_thick_by_direct_absorption_percent": 19.0}, "ground_state": {"method": "r²SCAN+rVV10", "program": "dft", "energy_above_hull_meV_per_atom": 15, "magnetic_order": "none"}, "notes_on_the_results": {"notes": ["Every transition is moved up by 0.23 eV, which makes the least direct gap 2.03 eV, as in HSE06. The band gap in HSE06 is 1.95 eV, and without phonons nothing is absorbed between the two.", "The transition across r²SCAN+rVV10's least direct gap, at Γ, is allowed: its Kane energy 2|p|²/m is 4.18 eV, as a mean over polarisations (6.3 across c and 0.00 along c). That is summed over the 2 transitions within about 0.03 eV of the lowest.", "Some polarisation reaches 1 per μm at 2.05 eV, and at 2.36 eV all of them do, a spread of 0.31 eV. By axis, it is first reached at 2.05 eV across c and 2.36 eV along c.", "Up to 9 eV, the mean ε₂, smoothed by 0.1 eV, has peaks of 12 at 4.3 eV and 3.3 at 6.8 eV.", "Light of 589 nm lies above the direct gap, so the index there is the real part of a complex one, which we haven't tested and which can change fast with the wavelength. The mean index rises by 0.2907 from 656 to 486 nm, for an Abbe number of 6.4, which doesn't count, since the crystal absorbs at or near those wavelengths.", "Sunlight (AM1.5G) offers 15.7 mA/cm² above the band gap of 1.95 eV, of which a film 500 nm thick on a mirror, with no reflection at its front, absorbs 12.6 by direct transitions. With only the radiative loss of a perfect absorber with that gap, a film's efficiency would be 19.0%."]}, "run_times": {"this_property": ["HSE06 single point with band energies (6 atoms, 75 k-points, bands at 7 k-points): 12 s on 16 vCPUs (AMD EPYC).", "r²SCAN+rVV10 single point with independent-particle optics (6 atoms, 96 k-points, 48-point k-mesh for the optics, 71 bands, k·p interpolation between the k-points): 30 s on 4 vCPUs (Intel Xeon).", "r²SCAN+rVV10 single point with independent-particle optics (6 atoms, 96 k-points, 1 k-point for the optics, 17 empty bands): 13 s on 4 vCPUs (Intel Xeon).", "Together these used 6.1 vCPU-minutes."]}}